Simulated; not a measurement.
{"formula": "Na2AgNiBr6", "space_group": "P1", "property": "electric field gradients and quadrupole couplings", "method": {"name": "r²SCAN+U+rVV10 (U = 2.4 eV on Ni)", "program": "our DFT code", "known_error": "In our tests on 74 crystals, none a known magnet or with a U, 83 quadrupole couplings lay typically 10% from the measured ones, but small ones can be far off, and in four salts with nearly degenerate d orbitals Fe's Mössbauer splittings were mostly 1.6 to 3 times too large."}, "notes": ["The gradients are for atoms at rest. Vzz is the tensor's principal value of largest size. A coupling is the size of eQVzz/h, for the isotope's tabulated quadrupole moment Q (Stone, IAEA, INDC(NDS)-0833, 2021). A site's number counts its element's sites in the structure's order.", "The gradient at Ni is less sure than the known error says. In our repeats of gradients over 0.3 × 10²¹ V/m² that passed our other checks, our DFT code's and VASP's sizes differed by over a quarter at 17 of 48 sites of Ni and 12 of 44 of Ir, against 4% of all others.", "The gradients are those of the magnetic state, whose order, uneven filling of the orbitals or slight distortion can give a site a gradient or an asymmetry that the structure's symmetry forbids. Where it makes a site's atoms differ, the largest is given. An NQR line leaves out the hyperfine field of that order, which would split it.", "The remaining notes are on the crystal's structure and ground state.", "In our tests on five chlorides and bromides, the gap in r²SCAN with a U was up to 1.5 eV too narrow.", "r²SCAN+U+rVV10 can choose the wrong magnetic order, or give one to a crystal that really has none."], "caution": "The crystal's structure or ground state is in some doubt; see the notes after the results.", "values": {"sites": {"Na1": {"Vzz_1e21_V_per_m2": 0.38, "asymmetry": 0.63, "isotope": "23Na", "quadrupole_coupling_size_MHz": 0.965, "highest_NQR_line_MHz": 0.514}, "Na2": {"Vzz_1e21_V_per_m2": 0.43, "asymmetry": 0.2, "isotope": "23Na", "quadrupole_coupling_size_MHz": 1.09, "highest_NQR_line_MHz": 0.55}, "Ag": {"Vzz_1e21_V_per_m2": -5.09, "asymmetry": 0.04}, "Ni": {"Vzz_1e21_V_per_m2": -5.28, "asymmetry": 0.18, "isotope": "61Ni", "quadrupole_coupling_size_MHz": 20.7, "highest_NQR_line_MHz": 10.4}, "Br1": {"Vzz_1e21_V_per_m2": 34.5, "asymmetry": 0.29, "Vzz_axis": "at 25° to its shortest bond (to Ni)", "isotope": "79Br", "quadrupole_coupling_size_MHz": 258, "highest_NQR_line_MHz": 131}, "Br2": {"Vzz_1e21_V_per_m2": 34.9, "asymmetry": 0.33, "Vzz_axis": "at 25° to its shortest bond (to Ni)", "isotope": "79Br", "quadrupole_coupling_size_MHz": 260, "highest_NQR_line_MHz": 132}, "Br3": {"Vzz_1e21_V_per_m2": 36.2, "asymmetry": 0.36, "Vzz_axis": "at 24° to its shortest bond (to Ni)", "isotope": "79Br", "quadrupole_coupling_size_MHz": 271, "highest_NQR_line_MHz": 138}, "Br4": {"Vzz_1e21_V_per_m2": 36.0, "asymmetry": 0.26, "Vzz_axis": "at 23° to its shortest bond (to Ni)", "isotope": "79Br", "quadrupole_coupling_size_MHz": 269, "highest_NQR_line_MHz": 136}, "Br5": {"Vzz_1e21_V_per_m2": 26.6, "asymmetry": 0.26, "Vzz_axis": "towards a neighbouring Ni", "isotope": "79Br", "quadrupole_coupling_size_MHz": 199, "highest_NQR_line_MHz": 100}, "Br6": {"Vzz_1e21_V_per_m2": 26.2, "asymmetry": 0.22, "Vzz_axis": "towards a neighbouring Ni", "isotope": "79Br", "quadrupole_coupling_size_MHz": 196, "highest_NQR_line_MHz": 98.8}}}, "structure": {"cell": {"a": 6.886, "b": 7.003, "c": 7.169, "alpha": 61.77, "beta": 89.78, "gamma": 62.52}, "sites": [["Na", "1a", 0, 0, 0], ["Na", "1a", 0.4872, 0.0208, 0.4845], ["Ag", "1a", 0.2886, 0.4259, 0.8907], ["Ni", "1a", 0.795, 0.4161, 0.3974], ["Br", "1a", 0.0447, 0.2936, 0.1564], ["Br", "1a", 0.1578, 0.293, 0.6515], ["Br", "1a", 0.432, 0.5274, 0.155], ["Br", "1a", 0.565, 0.5178, 0.6584], ["Br", "1a", 0.68, 0.8673, 0.1754], ["Br", "1a", 0.9078, 0.9615, 0.6245]], "relaxed_in": "r²SCAN+U+rVV10 (U = 2.4 eV on Ni)", "starting_structure": "a calculated one from the Alexandria database"}, "ground_state": {"method": "r²SCAN+U+rVV10", "program": "our DFT code", "energy_above_hull_meV_per_atom": 71, "magnetic_order": "antiferromagnetic"}, "notes_on_the_results": {"notes": ["By Löwdin's projections, Br2's p orbital along the axis of Vzz holds 1.67 electrons, and the two across it 1.93 each on average; Br3's p orbital along the axis of Vzz holds 1.66 electrons, and the two across it 1.93 each on average; Br4's p orbital along the axis of Vzz holds 1.66 electrons, and the two across it 1.93 each on average. These counts move charge from anions to cations, so they compare only between sites with like neighbours, and to about 0.03 electron. In our tests such counts followed large changes of a gradient, but not always those of about 10%.", "The remaining notes are on the crystal's structure and ground state.", "The crystal's relaxation began in space group R3 with 10 atoms in the primitive cell, and didn't keep that symmetry.", "Against the structure on which the magnetic orders were first compared, the lowest one's relaxation strains the crystal by up to 5.0% and shifts atoms by up to 0.14 Å.", "The electrons with a U may settle in several states, and this is the lowest that a search found in this cell."]}, "run_times": {"this_property": ["Our DFT code, r²SCAN+U+rVV10 single point with electric field gradients (20 atoms, 90 k-points, spin-polarised): 2.4 min on 16 vCPUs (Intel Xeon).", "Our DFT code, r²SCAN+U+rVV10 single point (20 atoms, 90 k-points, spin-polarised): 2.4 min on 16 vCPUs (Intel Xeon).", "Together these used 76 vCPU-minutes."]}}